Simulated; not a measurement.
{"formula": "SiO2", "space_group": "Imma", "property": "relaxed structure and formation energy", "method": {"name": "r²SCAN", "program": "dft", "known_error": "On oxides and halides in our tests, it missed measured formation enthalpies by 0.07 eV per atom and volumes by 1% on average. Its competing phases and elements may have used any of our builds. Put on one zero, their energies agreed within 0.13 meV per atom in nine of ten, but about one magnetic run in fifty ended in another state."}, "notes": ["A learned potential took the relaxation's first steps, and DFT finished it. No distortion of lower symmetry was looked for, except any that an order of spins or orbitals brings, so the crystal may be unstable against one.", "The hull is built from a list of measured and predicted phases of these elements, in the same method. Most of those were relaxed by a learned potential and then loosely by DFT, which in a few left the potential's cell as it was.", "A label such as Si1 counts that element's sites, in the structure's order.", "The formation energy is relative to diamond Si and O₂ molecules.", "The gap in r²SCAN is typically 20 to 30% too narrow, by our tests."], "values": {"formation_energy_eV_per_atom": -2.996, "energy_above_hull_meV_per_atom": 25, "cohesive_energy_eV_per_atom": 6.45, "band_gap_eV": 6.19, "gap_is_direct": true, "least_direct_gap_eV": 6.19, "density_g_per_cm3": 1.67, "volume_Å3_per_atom": 19.86, "magnetic_order": "none", "dimensions_of_bonding": 3, "is_polar": false, "nearest_neighbours_Å": {"Si–O": 1.59}, "neighbours": {"Si1, Si2, Si3, Si4 and Si5": "4 O at 1.59 to 1.62 Å [SiO₄ tetrahedron]", "O1, O3, O6, O7 and O8": "2 Si at 1.59 to 1.62 Å (160 to 180° apart)", "O2, O4 and O5": "2 Si at 1.61 to 1.62 Å (143 to 148° apart)"}, "shortest_distances_of_other_pairs_Å": {"Si–Si": 3.06}, "lowest_mixture_of_other_formulas": [{"formula": "Si6O13", "space_group": "C2/m", "share_of_atoms": 0.745, "formation_energy_eV_per_atom": -2.693, "structure_is_from": "the Materials Project"}, {"formula": "Si5O8", "space_group": "P1", "share_of_atoms": 0.255, "formation_energy_eV_per_atom": -2.453, "structure_is_from": "the Materials Project"}], "energy_above_that_mixture_meV_per_atom": -364}, "measured": ["Measured on SiO2 (phase not stated): band gap 9.0 eV (indirect).", "Measured on SiO2 (amorphous, fused silica): band gap 9.0 eV (298 K).", "Measured on SiO2 (phase not stated): cohesive energy 1864.9 kJ/mol (standard enthalpy of atomization).", "Measured on SiO2 (α-quartz, P3121): cohesive energy 6.41 eV per atom.", "Measured on SiO2 (cristobalite): cohesive energy 1845 kJ/mol, or 6.3739 eV per atom.", "Measured on SiO2 (low moganite, C2/c): density 2.62 g/cm³ (298 K, crystallographic).", "Measured on SiO2 (α tridymite, C2/c): density 2270 kg/m³.", "Measured on SiO2 (phase not stated): density 2.65 g/cm³ (crystalline).", "Measured on SiO2 (phase not stated): formation enthalpy -3.147 eV/atom (298 K).", "Measured on SiO2 (cristobalite): formation enthalpy -909.5 kJ/mol (298 K, marked uncertain).", "Measured on SiO2 (alpha, P3121): formation enthalpy -910.94 kJ/mol (298 K).", "Measured on SiO2 (P42/mnm): optical gap 8.75 eV (single crystal, 290 K, optical absorption threshold).", "Measured on SiO2 (P3121): volume 12.62 Å³/atom (diffraction).", "Measured on SiO2 (P3221): volume 13.03 Å³/atom (diffraction).", "Measured on SiO2 (P3221): volume 12.55 Å³/atom (diffraction)."], "structure": {"cell": {"a": 5.249, "b": 13.999, "c": 25.947}, "sites": [["Si", "4e", 0, 0.25, 0.0257], ["Si", "4e", 0, 0.25, 0.5446], ["Si", "8h", 0, 0.0398, 0.0588], ["Si", "8h", 0, 0.0537, 0.6062], ["Si", "8h", 0, 0.1399, 0.716], ["O", "4a", 0, 0, 0], ["O", "4e", 0, 0.25, 0.6963], ["O", "8g", 0.25, 0.6198, 0.25], ["O", "8h", 0, 0.0678, 0.6677], ["O", "8h", 0, 0.155, 0.0605], ["O", "8h", 0, 0.1573, 0.5803], ["O", "8i", 0.2497, 0.25, 0.9903], ["O", "16j", 0.25, 0.0037, 0.0886]], "relaxed_in": "r²SCAN", "before_relaxation": {"source": "a calculated one from the Materials Project", "space_group": "Imma", "cell": {"a": 5.249, "b": 13.992, "c": 25.951}, "sites": [["Si", "4e", 0, 0.25, 0.0258], ["Si", "4e", 0, 0.25, 0.5446], ["Si", "8h", 0, 0.0397, 0.0588], ["Si", "8h", 0, 0.0538, 0.6062], ["Si", "8h", 0, 0.1395, 0.7161], ["O", "4a", 0, 0, 0], ["O", "4e", 0, 0.25, 0.6969], ["O", "8g", 0.25, 0.6189, 0.25], ["O", "8h", 0, 0.0679, 0.6677], ["O", "8h", 0, 0.1549, 0.0606], ["O", "8h", 0, 0.1573, 0.5802], ["O", "8i", 0.2497, 0.25, 0.9904], ["O", "16j", 0.25, 0.0035, 0.0885]]}}, "notes_on_the_results": {"notes": ["Through its 4 O, each Si shares corners with 4 Si (Si–O–Si 143 to 180°).", "The crystal lies 25 meV per atom above another structure of this formula, a measured one (COD 9005017) in space group P3_221. That structure has a formation energy of −3.021 eV per atom and 12.6 Å³ per atom, and is listed with 9 atoms in its primitive cell. On its own mesh of k-points, that structure's gap is 6.6 eV in r²SCAN.", "No moments survive from a start with parallel spins.", "The band gap is direct, at Γ."]}, "run_times": {"relaxation_and_ground_state": ["The learned potential PET-MAD, first guess at the structure, which DFT may not use (48 atoms): 15 s on 4 vCPUs (AMD EPYC).", "r²SCAN single point, 2 runs (48 atoms): 12 s (40 k-points) and 15 s (15 k-points, spin-polarised) on 16 vCPUs (AMD EPYC).", "r²SCAN relaxation (48 atoms, 15 k-points, 4 steps): 13 s on 16 vCPUs (AMD EPYC).", "r²SCAN single point with band energies, 2 runs (48 atoms, 15 k-points): 12 s (bands at 9 k-points) and 23 s (bands at 32 k-points) on 16 vCPUs (AMD EPYC).", "Together these used 21 vCPU-minutes."]}}